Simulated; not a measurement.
{"fragment": "CCN", "formula": "C2N", "face": "NiSi₂(111)", "about": "Part of a survey of atoms and small clusters of C, B, Si and P, some with N or O, which a precursor or co-reactant might leave in the thermal atomic layer deposition of NiSi2 on itself. The slab was cut from the crystal at rev-vdW-DF2's lattice (a = 5.437 Å), and is 10.9 Å thick, with its lowest 50% of atoms held and Si outermost. In rev-vdW-DF2 it had the lowest surface energy of 18 endings of 9 low-index faces that aren't polar, each in its smallest cell, at chemical potentials midway between those of the film's equilibria with its two neighbouring solids. In rev-vdW-DF2's tests of this slab with Cl, CO and an adatom, a finer k-mesh than the energies' moved an energy of adsorption by up to 0.02 eV (2.5%), a wider cell (where the site was the same) by 0.009 eV (1.1%), and more held layers by 0.01 eV (1.2%), where the percentages are of those energies' mean size.", "method": "Plane-wave PAW DFT. rev-vdW-DF2 made the structures and vibrations, from starts that learned potentials proposed, and r²SCAN+rVV10, optB88-vdW and RPBE are single points on those structures. optB88-vdW is close kin to rev-vdW-DF2, so their agreement shows little, and RPBE has no dispersion, so it binds large fragments too weakly. A star marks what is adsorbed. Each fragment is alone in its cell on a clean face, where a film that grows is crowded and rough. Energies are electronic, with no zero-point energy unless they say so. The slab is Ni36Si72, with its lowest 54 atoms held, in a cell of 1.15 nm² by 27.5 Å, with a dipole correction. Its k-mesh is 2×2 shifted for structures and 3×3 shifted for energies, which are extrapolated from a Gaussian smearing of 0.2 eV. Each energy had a search for lower electronic states. rev-vdW-DF2's also tested for a magnet, and the other methods have spin only where it found one. Free molecules and solids were relaxed in rev-vdW-DF2 too, in cells and meshes of their own, and each method has one cutoff for them and the slab. Atoms count as bonded within 1.22 times the sum of their covalent radii plus 0.1 Å, and hollows of different stacking aren't told apart. Wavenumbers are with the slab held still, so by the reduced mass the stretch of a bond to one of its atoms is too low, by up to about half where that atom is much the lighter.", "search": "The learned potential PET-MAD relaxed 112 starts, which were made by docking it at random sites. It then tried 64 changes to the lowest. Another learned potential relaxed 144 more starts. DFT relaxed 3 of the proposed structures.", "known_errors": ["Against 9 binding energies of H, O and small molecules on Ru, Rh and Ir, derived from measurements, the mean absolute error was 0.33 eV (29% of the mean size) in rev-vdW-DF2, 0.49 (43%) in r²SCAN+rVV10, 0.33 (29%) in optB88-vdW and 0.29 (25%) in RPBE. In rev-vdW-DF2, all of them were too strong. RPBE's error is mostly that of NH₃ and two alkanes, which it binds too weakly or not at all. In rev-vdW-DF2, 7 differences between them of over 0.2 eV (0.61 on average) were 25% off, and 100% had the right sign. So rev-vdW-DF2 missed our pass mark (0.2 eV and 25%, with differences under 50% off and 85% right in sign). Trends between faces are barely tested. No measured case had a halogen, a precursor or a large ligand, or was on Mo or a compound.", "No measured case had B, Si, P, a bare cluster or a C–C scission, and the error in an energy of formation grows with each atom.", "A random 75 early fragments were searched again, about three times as hard and from another seed. In rev-vdW-DF2 that found a state over 0.1 eV lower (3% of a mean formation energy) in 6 of them, by at most 0.8 eV. The larger ones among them had had about 50 to 65 starts on PET-MAD, where later ones have 112."], "first_starts_that_became_something_else_on_PET-MAD": {"cyclo[CCN]*": 2}, "formation_energy_eV": {"reaction": "2 CH4(g) + NH3(g) → CCN* + 5.5 H2(g)", "rev-vdW-DF2": 4.6, "r²SCAN+rVV10": 5.1, "optB88-vdW": 4.47, "RPBE": 5.3, "range": "0.83 eV, 17% of their mean size (0.63 eV without RPBE)", "signs": "agree"}, "in_rev-vdW-DF2": {"bonded": "C to 1 Ni and 2 Si; C to 1 Si; N to 1 Si", "bonds_to_the_slab_Å": {"C1–Si(s)": [1.99, 1.99], "C1–Ni(s)": [2.11], "C2–Si(s)": [2.32], "N3–Si(s)": [1.84]}, "own_bonds_Å": {"C1–C2": 1.35, "C2–N3": 1.23}, "bader_charge_e": -1.91, "bader_charges_e": {"C1": -1.02, "C2": 0.56, "N3": -1.46}, "work_function_eV": {"clean": 4.74, "with_it": 4.88}, "d_band_centre_of_the_bonded_atoms_when_clean_eV": -2.67, "largest_move_of_a_slab_atom_Å": 0.27, "poses_and_their_eV_above_it_on_the_structures_mesh": [["C to 1 Ni and 2 Si; C to 1 Si; N to 1 Si", 0.0], ["C to 1 Ni and 2 Si", 0.42]], "structure_Å": "C1 0.00 0.00 1.03; C2 1.10 -0.63 1.49; N3 2.14 -1.24 1.74; Ni(s) 0.64 -0.37 -0.94; Si(s) 0.43 1.74 0.15; Si(s) -1.29 -1.24 0.15; Si(s) 2.62 -1.51 -0.03"}, "run_times": ["a search for a fragment's poses with the learned potential PET-MAD (111 atoms): 483 s on 16 vCPUs (AMD EPYC).", "relaxations with a learned potential, and not DFT (111 atoms): 19 s on one shared H100.", "rev-vdW-DF2 relaxation of a slab, 4 runs (108 to 111 atoms): 33 to 149 s each on 16 vCPUs (AMD EPYC).", "rev-vdW-DF2 single point on a slab, with a search for lower electronic states, 3 runs (108 to 111 atoms): 26 to 542 s each on 16 vCPUs (AMD EPYC, Intel Xeon).", "r²SCAN+rVV10 single point on a slab, with a search for lower electronic states, 2 runs (108 to 111 atoms): 128 to 372 s each on 16 vCPUs (AMD EPYC, Intel Xeon).", "optB88-vdW single point on a slab, with a search for lower electronic states, 2 runs (108 to 111 atoms): 47 to 100 s each on 16 vCPUs (AMD EPYC, Intel Xeon).", "RPBE single point on a slab, with a search for lower electronic states, 2 runs (108 to 111 atoms): 45 to 85 s each on 16 vCPUs (AMD EPYC, Intel Xeon).", "rev-vdW-DF2 force constants of an adsorbate by finite differences in the DFT code (111 atoms): 776 s on 16 vCPUs (Intel Xeon)."]}